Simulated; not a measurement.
{"material": "amorphous SiO₂/largely crystalline HfO₂ with an oxide layer of 75% Gd and 25% In", "family": "dipole layers between amorphous silica and largely crystalline hafnia", "design": {"dopant": "Gd", "codopant": "In", "share": 25}, "added_cations_1e14_per_cm2": {"Gd": 5.44, "In": 1.81}, "method": "Learned potentials made this structure. NEP89 quenched the two films, and PET-MAD relaxed them, and then, with every mass set to 25 u, melted the middle of the stack at 5000 K, held it at 3200 K for 4.5 ps, cooled it to 1400 K in 9 ps and then to 100 K, and relaxed it. r²SCAN in VASP at 420 eV (PAW, Γ point, dipole correction) then relaxed it for up to 12 steps, towards 0.12 eV/Å. Atoms tagged 0 stayed where the potentials put them, and those tagged 2 moved as one body. A threshold shift is the vacuum step of a blank, which is the same stack with a layer of HfO₂, less this stack's. The learned potential is poor for open 4f shells, so it melted Y in place of Gd, and only the DFT relaxation tells the two apart. There Gd is trivalent, with its 4f electrons held in the core, so their levels are left out of the gap. Our DFT code has no PAW file of Eu, Gd or Yb with 4f in the core, so VASP calculated these cells. The undoped ones are our DFT code's.", "check_against_measurements": "This method missed its check: for six elements, differences between mean shifts were 0.32 V off, where 0.25 was allowed and predicting no change gives 0.44. That supports a large change's direction, and not its size. The other quantities are unchecked. Measured with Gd alone, in other stacks: about −0.35 V from a cap of unknown dose, though +0.11 V without the gate's silicon overlayer (Caraveo-Frescas et al., Applied Physics Letters, 2012). No measured shift was compared for In.", "limits": "There is no silicon channel, gate metal or fixed charge, and the layer was put at the interface by hand. The potentials have no explicit long-range electrostatics. PET-MAD's energies favour large dipoles more than r²SCAN's do, so it probably exaggerates differences between layers. The slab's free faces can set its gap. The melt's height is fixed by an assumed volume for each oxide, which the added thickness mostly repeats.", "note": "This is one small glass. Its step scatters from glass to glass by 0.6 to 1.2 V, depending on the layer, so only the mean of many is a prediction. A state's shares are of its weight inside VASP's PAW spheres, and another division would give other shares.", "zero_of_the_shifts": "The blank only adds HfO₂ to HfO₂, which should shift nothing, yet its vacuum step lies 0.26 ± 0.05 V from that of the stack with no layer, for an unknown cause. So the zero of these shifts is unsure by about that much, and those from the blank were mostly more negative than the measured ones.", "threshold_shift_of_all_cells_V": {"mean": -0.324, "standard_error": 0.075, "cells": 127, "mean_from_the_stack_with_no_layer": -0.064}, "r2SCAN": {"vacuum_step_hafnia_less_silica_eV": -3.554, "slab_gap_eV": 1.948, "highest_filled_state_shares": {"O": 0.99, "Si": 0.01, "Hf": 0.0, "Gd": 0.0, "In": 0.0}, "lowest_empty_state_shares": {"O": 0.27, "Si": 0.0, "Hf": 0.72, "Gd": 0.0, "In": 0.01}, "threshold_shift_V": 2.5, "largest_force_left_eV_per_angstrom": 0.371, "dopants": {"Gd": {"effective_coordination_number": 5.44, "oxygen_bond_angstrom": 2.322, "share_of_its_oxygens_on_Si": 0.41, "share_of_its_oxygens_on_Hf": 0.7}, "In": {"effective_coordination_number": 5.48, "oxygen_bond_angstrom": 2.165, "share_of_its_oxygens_on_Si": 0.0, "share_of_its_oxygens_on_Hf": 1.0}}, "Si_O_Si_bridges": 42, "oxygens_on_one_Si": 13, "O_O_bonds": 0}, "structure_from_the_learned_potentials": {"cell_angstrom": [10.5, 10.5, 29.0], "elements": "O Si O O O Si Si Si Si O O Si O O Si O O Si O O O Si O O O O O Si Si Si O O O O O Si O Si O Si O O O Si Si O O O Si Si O O Si O Si O O O O O O Si O O Si O O O O O O Si Hf O O Hf O Hf O Hf O O Hf O Hf O O O O O Hf Hf Hf O O Hf O O O Hf O Hf O Hf O O O O Hf Hf Hf Hf O Hf O O O Hf O O O O O Hf O Hf O O O O Hf O O O O Hf O O O O O Hf O O Gd O O In O O O Gd Gd O O O Gd In O Gd O O Gd O", "tags": "00010110100001111010110111100011010001011100000110011110100001100101011122221121112222111111222122112222111122111222211221212211111221112122221111111111111111111111", "positions_angstrom": [[9.705, 2.914, 5.147], [5.353, 4.503, 6.558], [2.316, 9.972, 5.672], [4.884, 4.362, 10.559], [0.91, 6.389, 7.488], [0.206, 2.99, 15.481], [5.155, 8.76, 10.524], [0.956, 6.766, 5.888], [2.137, 8.371, 10.822], [6.154, 0.969, 7.754], [7.594, 1.298, 5.585], [10.492, 2.656, 8.298], [0.578, 3.699, 7.202], [8.298, 8.47, 10.187], [4.141, 2.919, 10.514], [9.88, 0.059, 9.862], [1.845, 9.888, 10.24], [9.18, 1.547, 5.924], [4.94, 10.299, 10.118], [6.654, 5.392, 6.179], [1.463, 7.365, 9.754], [10.436, 4.816, 13.432], [1.204, 1.643, 8.675], [0.974, 5.719, 14.371], [1.777, 7.92, 12.315], [5.165, 2.048, 11.593], [6.935, 3.095, 10.013], [7.882, 5.614, 7.184], [3.874, 9.891, 6.208], [2.011, 6.292, 8.673], [8.93, 5.257, 13.875], [5.929, 8.206, 9.224], [5.508, 2.968, 6.041], [2.041, 4.918, 9.497], [10.183, 0.298, 5.574], [0.75, 9.684, 6.137], [4.953, 0.424, 5.506], [7.337, 7.408, 9.36], [9.308, 1.839, 7.522], [1.265, 3.988, 10.582], [7.414, 0.562, 10.551], [2.566, 3.058, 11.065], [0.666, 5.363, 5.065], [6.073, 1.426, 6.188], [3.725, 6.947, 6.371], [9.153, 5.271, 6.34], [5.13, 4.514, 8.179], [0.676, 4.789, 11.931], [6.861, 1.973, 11.118], [10.303, 4.247, 5.881], [4.221, 5.457, 5.913], [10.448, 3.4, 9.792], [0.838, 0.07, 9.144], [6.544, 8.391, 15.496], [6.306, 4.544, 9.44], [3.804, 10.355, 7.773], [7.548, 2.389, 12.52], [2.442, 7.147, 5.435], [4.506, 8.368, 6.134], [0.769, 9.697, 7.771], [0.193, 8.203, 5.672], [8.656, 9.98, 10.778], [5.92, 8.735, 11.952], [7.91, 7.113, 7.835], [4.909, 0.551, 8.722], [8.984, 10.08, 12.356], [7.689, 4.542, 8.405], [4.241, 2.003, 9.19], [3.37, 6.848, 7.967], [3.745, 8.029, 10.753], [6.839, 6.032, 10.107], [7.986, 8.355, 16.265], [0.934, 6.478, 23.496], [0.925, 2.476, 21.928], [0.934, 5.001, 22.112], [4.432, 1.224, 23.508], [9.589, 8.92, 20.25], [2.763, 9.781, 18.164], [2.683, 5.328, 23.928], [0.104, 1.319, 20.303], [3.786, 10.395, 13.591], [6.267, 1.685, 18.913], [6.181, 3.887, 22.402], [6.184, 0.076, 23.935], [0.93, 1.221, 23.508], [7.93, 10.255, 22.114], [1.67, 10.489, 16.608], [7.161, 3.24, 15.133], [2.78, 8.832, 20.198], [10.025, 3.432, 20.164], [3.357, 4.108, 16.13], [4.506, 2.584, 19.69], [7.932, 6.477, 23.499], [4.428, 7.725, 21.921], [0.932, 10.256, 22.107], [6.258, 2.59, 16.871], [2.68, 2.518, 23.883], [7.927, 2.477, 21.923], [2.606, 6.139, 19.872], [4.888, 7.178, 16.194], [6.184, 7.767, 23.876], [7.931, 1.226, 23.507], [4.433, 10.252, 22.12], [2.682, 3.886, 22.407], [10.389, 6.11, 18.996], [4.308, 7.723, 14.386], [4.066, 0.627, 19.143], [6.4, 0.581, 14.063], [6.181, 9.139, 22.404], [9.681, 9.142, 22.393], [5.426, 9.404, 13.717], [8.062, 4.957, 15.748], [6.902, 0.723, 16.785], [4.432, 6.472, 23.503], [2.675, 7.77, 23.874], [9.674, 2.522, 23.884], [7.927, 7.727, 21.914], [1.239, 4.667, 19.448], [2.673, 3.44, 20.28], [9.683, 5.332, 23.926], [4.431, 5.001, 22.113], [9.909, 1.622, 15.792], [9.682, 7.772, 23.864], [4.26, 7.214, 19.907], [4.428, 2.473, 21.923], [2.68, 9.138, 22.399], [1.831, 2.796, 15.678], [1.273, 0.545, 19.072], [4.315, 10.184, 16.787], [6.277, 9.259, 20.164], [7.651, 7.925, 19.776], [9.683, 0.078, 23.924], [6.182, 5.326, 23.927], [6.199, 6.609, 19.758], [6.103, 3.717, 20.35], [5.855, 10.302, 18.176], [2.677, 0.075, 23.927], [8.755, 6.897, 16.36], [7.931, 5.004, 22.111], [0.934, 7.726, 21.91], [6.179, 2.518, 23.878], [9.68, 3.889, 22.407], [4.595, 2.418, 15.6], [3.115, 6.176, 16.2], [3.09, 0.829, 15.291], [7.539, 8.725, 17.872], [9.001, 9.482, 15.742], [0.865, 7.786, 19.786], [7.667, 3.852, 17.611], [3.896, 4.472, 14.188], [6.114, 5.677, 16.099], [2.854, 6.398, 13.382], [0.692, 6.307, 16.673], [4.397, 8.108, 18.102], [9.105, 1.181, 19.1], [1.215, 8.31, 17.811], [5.571, 2.852, 13.635], [7.926, 2.993, 19.523], [4.496, 3.495, 17.85], [10.114, 0.058, 17.286], [10.022, 4.28, 16.233], [0.004, 3.212, 13.871], [8.495, 0.902, 13.941], [1.762, 4.534, 17.613]]}, "structure_after_r2SCAN": {"cell_angstrom": [10.5, 10.5, 29.0], "elements": "O Si O O O Si Si Si Si O O Si O O Si O O Si O O O Si O O O O O Si Si Si O O O O O Si O Si O Si O O O Si Si O O O Si Si O O Si O Si O O O O O O Si O O Si O O O O O O Si Hf O O Hf O Hf O Hf O O Hf O Hf O O O O O Hf Hf Hf O O Hf O O O Hf O Hf O Hf O O O O Hf Hf Hf Hf O Hf O O O Hf O O O O O Hf O Hf O O O O Hf O O O O Hf O O O O O Hf O O Gd O O In O O O Gd Gd O O O Gd In O Gd O O Gd O", "tags": "00010110100001111010110111100011010001011100000110011110100001100101011122221121112222111111222122112222111122111222211221212211111221112122221111111111111111111111", "positions_angstrom": [[9.705, 2.914, 5.147], [5.353, 4.503, 6.558], [2.316, 9.972, 5.672], [4.917, 4.394, 10.686], [0.91, 6.389, 7.488], [0.866, 2.831, 14.98], [5.12, 8.646, 10.33], [0.956, 6.766, 5.888], [2.097, 8.396, 10.793], [6.154, 0.969, 7.754], [7.594, 1.298, 5.585], [10.492, 2.656, 8.298], [0.578, 3.699, 7.202], [8.286, 8.457, 10.039], [4.212, 2.906, 10.63], [9.89, 0.048, 9.918], [1.871, 9.893, 10.192], [9.18, 1.547, 5.924], [4.909, 10.219, 10.096], [6.654, 5.392, 6.179], [1.442, 7.311, 9.789], [10.919, 4.899, 13.196], [1.204, 1.643, 8.675], [1.508, 5.765, 14.1], [1.795, 8.017, 12.31], [5.242, 2.101, 11.763], [6.886, 3.093, 10.046], [7.882, 5.614, 7.184], [3.874, 9.891, 6.208], [2.011, 6.292, 8.673], [9.4, 5.253, 13.64], [5.856, 8.141, 8.995], [5.508, 2.968, 6.041], [2.179, 4.851, 9.339], [10.183, 0.298, 5.574], [0.75, 9.684, 6.137], [4.953, 0.424, 5.506], [7.282, 7.4, 9.304], [9.308, 1.839, 7.522], [1.396, 3.979, 10.451], [7.365, 0.503, 10.45], [2.614, 3.02, 11.043], [0.666, 5.363, 5.065], [6.073, 1.426, 6.188], [3.725, 6.947, 6.371], [9.153, 5.271, 6.34], [5.13, 4.514, 8.179], [0.977, 5.027, 11.664], [6.871, 1.896, 11.092], [10.303, 4.247, 5.881], [4.221, 5.457, 5.913], [10.498, 3.429, 9.783], [0.821, 0.077, 9.128], [7.211, 8.117, 15.245], [6.318, 4.545, 9.406], [3.804, 10.355, 7.773], [7.734, 2.287, 12.383], [2.442, 7.147, 5.435], [4.506, 8.368, 6.134], [0.769, 9.697, 7.771], [0.193, 8.203, 5.672], [8.603, 9.915, 10.707], [6.106, 8.382, 11.562], [7.91, 7.113, 7.835], [4.909, 0.551, 8.722], [8.752, 9.833, 12.312], [7.689, 4.542, 8.405], [4.34, 1.994, 9.304], [3.37, 6.848, 7.967], [3.715, 7.924, 10.714], [6.792, 6.034, 10.102], [8.688, 8.129, 15.954], [1.703, 6.146, 23.025], [1.694, 2.144, 21.457], [1.702, 4.669, 21.641], [5.201, 0.892, 23.037], [10.378, 8.789, 19.817], [3.572, 9.732, 17.604], [3.452, 4.995, 23.457], [0.797, 0.962, 19.843], [4.195, 9.56, 13.269], [6.989, 1.457, 18.398], [6.95, 3.555, 21.931], [6.952, -0.256, 23.464], [1.699, 0.889, 23.037], [8.698, 9.922, 21.643], [2.616, 10.525, 16.074], [7.943, 3.037, 14.785], [3.551, 8.619, 19.763], [10.765, 3.157, 19.754], [3.908, 3.937, 15.76], [5.231, 2.303, 19.249], [8.701, 6.145, 23.028], [5.197, 7.392, 21.45], [1.701, 9.924, 21.636], [6.876, 2.431, 16.407], [3.449, 2.186, 23.412], [8.696, 2.145, 21.452], [3.404, 5.949, 19.346], [5.582, 6.811, 15.825], [6.953, 7.435, 23.405], [8.7, 0.893, 23.036], [5.202, 9.92, 21.648], [3.451, 3.553, 21.936], [11.147, 5.951, 18.658], [4.995, 7.262, 14.072], [4.841, 0.37, 18.773], [6.449, 0.292, 13.905], [6.95, 8.807, 21.933], [10.45, 8.81, 21.922], [6.01, 8.976, 13.392], [8.761, 4.749, 15.516], [7.727, 0.611, 16.248], [5.201, 6.14, 23.032], [3.444, 7.438, 23.402], [10.443, 2.189, 23.413], [8.696, 7.395, 21.442], [1.975, 4.463, 19.097], [3.442, 3.24, 19.859], [10.452, 5.0, 23.455], [5.2, 4.669, 21.642], [10.575, 1.454, 15.254], [10.451, 7.44, 23.392], [5.009, 7.086, 19.379], [5.197, 2.141, 21.452], [3.449, 8.806, 21.928], [2.486, 2.648, 15.143], [2.043, 0.347, 18.625], [5.152, 10.263, 16.342], [6.999, 8.904, 19.773], [8.387, 7.631, 19.303], [10.452, -0.255, 23.453], [6.951, 4.993, 23.456], [6.915, 6.383, 19.115], [6.856, 3.41, 19.908], [6.649, 10.107, 17.638], [3.446, -0.257, 23.456], [9.349, 6.65, 16.215], [8.7, 4.672, 21.64], [1.703, 7.394, 21.439], [6.948, 2.186, 23.406], [10.449, 3.557, 21.936], [5.362, 2.624, 14.999], [3.831, 5.954, 16.231], [4.106, 0.744, 14.514], [8.288, 8.63, 17.525], [9.735, 9.165, 15.358], [1.656, 7.672, 19.288], [8.255, 3.692, 17.258], [4.239, 4.636, 13.888], [6.694, 5.241, 15.421], [3.289, 6.478, 12.767], [1.41, 6.154, 16.344], [5.173, 8.071, 17.595], [9.888, 0.97, 18.544], [1.943, 8.281, 17.307], [6.233, 3.817, 13.303], [8.674, 2.709, 19.047], [5.103, 3.168, 17.421], [11.0, -0.127, 16.691], [10.684, 4.069, 15.851], [0.587, 3.278, 13.447], [8.585, 0.802, 13.923], [2.347, 4.214, 17.26]]}, "run_times": ["melt and quench of 2 cells with the learned potential PET-MAD, 64 runs (164 atoms): 2,525 to 8,018 s each on 4 vCPUs (AMD EPYC, Intel Xeon).", "r²SCAN relaxation in VASP, 128 runs (164 atoms): 1,011 to 12,956 s each on 16 vCPUs (AMD EPYC, Intel Xeon).", "HSE06 single point in VASP, 4 runs (164 atoms): 1,352 to 2,880 s each on 16 vCPUs (AMD EPYC)."]}